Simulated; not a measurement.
{"formula": "WFeNi2", "space_group": "I4/mmm", "property": "orbital make-up of the electronic states", "method": {"name": "r²SCAN, with Löwdin's projections of the states", "program": "our DFT code", "known_error": "In our tests on 61 crystals, our DFT code and VASP agreed within 0.05 eV on a centre and 1 point on a share nine times in ten, but another choice of orbitals often changes a share by 10 to 60% of itself, and typically moves a centre by 0.1 eV, or by 0.3 for an early metal's d and 0.7 for a metal's p."}, "notes": ["Our DFT code projects the states on free atoms' orbitals, made orthogonal by Löwdin's method, and our own script averages over energy, so counts and shares are approximate.", "A shell's centre is the mean energy of the middle 80% of its filled states, over all its element's atoms, and its marks are the means around their 10% and 90% points. Its count includes its share of the bonds, so a formally empty shell has one too.", "Energies are from the Fermi level, and states are counted down to −12 eV, or −17 for W 5d. A shell may have gaps between its marks, so its centre is a mean and needn't be a level. Weight in a distant band can pull a mark far out, and the centre too.", "Densities of states are of both spins, and are converged to about 5%, except beside narrow peaks and in dips. Those at the Fermi level are averaged over about 0.1 eV, so beside a steep edge they take in its tail.", "The rest of the states lies in shells that aren't named, such as most elements' outer s, or in no orbital, as between the atoms. Most metals' empty p shells aren't projected on, so their neighbours' counts and shares take in part of that weight.", "These states are calculated without spin–orbit coupling, which would split W 5d.", "The remaining notes are on the crystal's structure and ground state.", "r²SCAN puts the magnetic metals Cr, Fe and Co too low in energy beside many of their compounds, so one that has been made can seem unstable, most of all where that element is among its competing phases.", "r²SCAN can give a metal moments that are too large, or that the real one lacks, and can choose the wrong order."], "structure": {"cell": {"a": 3.611, "c": 7.33}, "sites": [["W", "2a", 0, 0, 0], ["Fe", "2b", 0, 0, 0.5], ["Ni", "4d", 0, 0.5, 0.25]], "relaxed_in": "r²SCAN", "starting_structure": "a calculated one from the Alexandria database"}, "values": {"filled_shells": {"W 5d": {"electrons_per_atom": 5.1, "centre_eV": -3.54, "lower_mark_eV": -5.7, "upper_mark_eV": -0.9}, "Fe 3d": {"electrons_per_atom": 6.7, "centre_eV": -3.1, "lower_mark_eV": -5.1, "upper_mark_eV": -1.0}, "Ni 3d": {"electrons_per_atom": 8.8, "centre_eV": -2.62, "lower_mark_eV": -4.5, "upper_mark_eV": -1.2}}, "states_at_the_fermi_level_per_eV_per_atom": 0.67, "mean_states_per_eV_per_atom_in_ranges_from_the_fermi_level": {"−1.5 to 0 eV": 0.88, "−0.3 to 0 eV": 0.55, "0 to 0.3 eV": 0.98, "0 to 1.5 eV": 0.9}, "shares_at_the_fermi_level_percent": {"Ni 3d": 34, "Fe 3d": 29, "W 5d": 28, "the rest": 9}, "states_at_the_fermi_level_per_eV_per_atom_of_its_element": {"W 5d": 0.76, "Fe 3d": 0.76, "Ni 3d": 0.45}}, "ground_state": {"method": "r²SCAN", "program": "our DFT code", "energy_above_hull_meV_per_atom": 156, "magnetic_order": "ferromagnetic"}, "notes_on_the_results": {"notes": ["Within 1.5 eV of the Fermi level the density of states, per eV and atom and averaged over about 0.1 eV, is highest (1.74) at −1.45 eV. Within 1.5 eV of the Fermi level it is lowest (0.54) at −0.20 eV."]}, "run_times": {"this_property": ["Our DFT code, r²SCAN single point with density of states (4 atoms, 11×11×11 k-mesh, 20×20×20 k-mesh for the density of states, spin-polarised): 20 s on 16 vCPUs (AMD EPYC)."]}}